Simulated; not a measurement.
{"formula": "LaAc3Cr4O12", "space_group": "Pm", "property": "magnetic ground state among collinear orders", "method": {"name": "r²SCAN+U (U = 1 eV on Cr)", "program": "dft", "known_error": "On oxides and halides with a U in our tests, it told rightly whether a magnet has a net moment or is an antiferromagnet in 158 of 184, missed measured ordered moments by 0.3 μB on average, and gave an order to 10 of 11 that really have none."}, "notes": ["The moments are spins alone, and a site's is that within a sphere whose radius is about 0.4 of its atom's shortest bond.", "A label such as Cr1 counts that element's sites, in the structure's order.", "The values with spin–orbit coupling rest on a further run, with no atom moved and the spins started along c. All the others leave it out.", "In our tests on oxides, the gap in r²SCAN with a U missed measured ones by 0.5 eV on average, and was about as often too wide as too narrow."], "caution": "Some of these results are doubtful; see the notes after them.", "structure": {"cell": {"a": 5.553, "b": 7.842, "c": 5.584, "beta": 90.31}, "sites": [["La", "1a", 0.0089, 0, 0.0008], ["Cr", "2c", 0.0176, 0.2481, 0.5006], ["Cr", "2c", 0.5174, 0.2481, 0.0012], ["Ac", "1a", 0.5136, 0, 0.5021], ["Ac", "1b", 0.0215, 0.5, 0.0015], ["Ac", "1b", 0.5219, 0.5, 0.4972], ["O", "1a", 0.0039, 0, 0.4439], ["O", "1a", 0.5419, 0, 0.0437], ["O", "1b", 0.0319, 0.5, 0.5436], ["O", "1b", 0.502, 0.5, 0.9571], ["O", "2c", 0.2552, 0.2147, 0.7631], ["O", "2c", 0.2755, 0.2641, 0.2589], ["O", "2c", 0.7627, 0.2314, 0.746], ["O", "2c", 0.7741, 0.2788, 0.2446]], "relaxed_in": "r²SCAN+U (U = 1 eV on Cr)", "starting_structure": "a guess, made by putting other elements into another crystal's structure, and relaxing or resizing it with learned potentials"}, "values": {"magnetic_order": "antiferromagnetic", "kind_of_order_is_decided_in_this_method": true, "net_moment_μB_per_formula_unit": 0.0, "site_moments_μB": {"Cr1": [2.37, -2.37], "Cr2": [2.36, -2.36]}, "with_spin_orbit": {"sizes_of_spin_moments_μB": {"Cr": 2.36}}, "without_it_on_the_same_k_points": {"sizes_of_spin_moments_μB": {"Cr": 2.36}}, "list_of_orders": [{"order": "the ground state's order (spins opposed in all of the Cr1–Cr1 pairs at 3.90 Å, all of the Cr2–Cr2 pairs at 3.90 Å, all of the Cr1–Cr2 pairs at 3.95 Å, all of the Cr2–Cr2 pairs at 3.96 Å and none of the Cr1–Cr1 pairs at 5.60 Å)", "energy_meV_per_magnetic_atom": -80}, {"order": "spins opposed in none of the Cr1–Cr1 pairs at 3.90 Å, none of the Cr2–Cr2 pairs at 3.90 Å, all of the Cr1–Cr2 pairs at 3.95 Å, all of the Cr2–Cr2 pairs at 3.96 Å and none of the Cr1–Cr1 pairs at 5.60 Å", "energy_meV_per_magnetic_atom": -70}, {"order": "spins opposed in all of the Cr1–Cr1 pairs at 3.90 Å, all of the Cr2–Cr2 pairs at 3.90 Å, all of the Cr1–Cr2 pairs at 3.95 Å, none of the Cr2–Cr2 pairs at 3.96 Å and none of the Cr1–Cr1 pairs at 5.60 Å", "energy_meV_per_magnetic_atom": -68}, {"order": "parallel spins", "energy_meV_per_magnetic_atom": 0}]}, "ground_state": {"method": "r²SCAN+U", "program": "dft", "energy_above_hull_meV_per_atom": 4}, "notes_on_the_results": {"notes": ["By their coarse meshes of k-points, the list's energies can be several meV off.", "Spins are opposed in all of the Cr2–Cr2 pairs at 3.89 Å and in all of the Cr1–Cr1 pairs at 3.89 Å. The spins form alternating (110) layers, 2.3 Å apart. The pairs that O bridges at over 140° are Cr–O–Cr at 3.89 to 3.95 Å (161 to 172°), all opposed.", "This is the lowest state found from 35 collinear starts. The list's distances and energies, per Cr, are from rougher runs with fewer k-points, on the structure relaxed from parallel spins. With the two compared states relaxed and with the full k-points, this state lies 84 meV per Cr below parallel spins. The list leaves out further states, from −58 up."]}}